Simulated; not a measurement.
{"formula": "BaAg2Se2", "space_group": "C2/c", "property": "Bader charges", "method": {"name": "r²SCAN+rVV10, with Bader's analysis of the density", "program": "our DFT code", "known_error": "In our tests on over 100 crystals, our DFT code's and VASP's mean charges of an element differed by 0.01 e in the median, and by about 0.3 e at most, in perchlorates, where our DFT code's match a calculation with all the electrons."}, "notes": ["Sites are numbered by element in the order of the structure's list, and are given only where an element's atoms differ by 0.05 e or more.", "A Bader charge is not an oxidation state: in a salt it's usually smaller, and in an alloy it also counts how the atoms share the space.", "Our own script averages the atoms' charges, and gives any maximum of the density on a bond between two like atoms of a non-metal or metalloid to those atoms.", "The remaining notes are on the crystal's structure and ground state.", "r²SCAN+rVV10 puts Cu's and Ag's filled d levels too high, so such a compound's gap is typically 0.6 to 1.1 eV too narrow, and can close."], "caution": "The crystal's structure or ground state is in some doubt; see the notes after the results.", "structure": {"cell": {"a": 5.086, "b": 16.735, "c": 6.633, "beta": 96.84}, "sites": [["Ag", "8f", 0.2347, 0.065, 0.1504], ["Ba", "4e", 0, 0.3183, 0.25], ["Se", "4e", 0, 0.6928, 0.25], ["Se", "4e", 0, 0.9354, 0.25]], "relaxed_in": "r²SCAN+rVV10", "starting_structure": "a calculated one from the Alexandria database"}, "values": {"mean_charges_e": {"Ag": 0.23, "Ba": 1.46, "Se": -0.96}, "charges_of_unlike_sites_e": {"Se1": -1.04, "Se2": -0.88}, "mean_basin_volumes_Å3": {"Ag": 23.2, "Ba": 28.0, "Se": 32.8}}, "ground_state": {"method": "r²SCAN+rVV10", "program": "our DFT code", "energy_above_hull_meV_per_atom": 55, "magnetic_order": "none"}, "notes_on_the_results": {"notes": ["The remaining notes are on the crystal's structure and ground state.", "The crystal lies 55 meV per atom above another structure of this formula, one built by analogy with a form of BaAg₂Te₂, in space group Pnma."]}, "run_times": {"this_property": ["Our DFT code, r²SCAN+rVV10 single point with Bader charges (10 atoms, 162 k-points): 14 s on 16 vCPUs (AMD EPYC)."]}}